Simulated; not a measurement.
{"formula": "Sc3Cu2Ag", "space_group": "P4/mmm", "property": "Bader charges", "method": {"name": "r²SCAN, with Bader's analysis of the density", "program": "our DFT code", "known_error": "In our tests on over 100 crystals, our DFT code's and VASP's mean charges of an element differed by 0.01 e in the median, and by about 0.3 e at most, in perchlorates, where our DFT code's match a calculation with all the electrons."}, "notes": ["A Bader charge is not an oxidation state: in a salt it's usually smaller, and in an alloy it also counts how the atoms share the space.", "Our own script averages the atoms' charges, and gives any maximum of the density on a bond between two like atoms of a non-metal or metalloid to those atoms.", "Electrons between the atoms, as in an electride, count as an atom's unless the density has a maximum there."], "values": {"mean_charges_e": {"Sc": 1.5, "Cu": -1.54, "Ag": -1.43}, "mean_basin_volumes_Å3": {"Sc": 11.8, "Cu": 22.8, "Ag": 26.5}}, "structure": {"cell": {"a": 3.272, "c": 10.046}, "sites": [["Sc", "1a", 0, 0, 0], ["Sc", "2g", 0, 0, 0.3174], ["Cu", "2h", 0.5, 0.5, 0.1599], ["Ag", "1d", 0.5, 0.5, 0.5]], "relaxed_in": "r²SCAN", "starting_structure": "a calculated one from the Alexandria database"}, "ground_state": {"method": "r²SCAN", "program": "our DFT code", "energy_above_hull_meV_per_atom": 2, "magnetic_order": "none"}, "run_times": {"this_property": ["Our DFT code, r²SCAN single point with Bader charges (6 atoms, 864 k-points): 16 s on 4 vCPUs (AMD EPYC)."]}}